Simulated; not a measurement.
{"formula": "Ca3NCl3", "space_group": "P2_1/m", "property": "relaxed structure and formation energy", "method": {"name": "r²SCAN", "program": "dft", "known_error": "On oxides and halides in our tests, it missed measured formation enthalpies by 0.07 eV per atom and volumes by 1% on average. Its competing phases and elements may have used any of our builds. Put on one zero, their energies agreed within 0.13 meV per atom in nine of ten, but about one magnetic run in fifty ended in another state."}, "notes": ["A learned potential took the relaxation's first steps, and DFT finished it. No distortion of lower symmetry was looked for, except any that an order of spins or orbitals brings, so the crystal may be unstable against one.", "The hull is built from a list of measured and predicted phases of these elements, in the same method. Most of those were relaxed by a learned potential and then loosely by DFT, which in a few left the potential's cell as it was.", "A label such as Ca1 counts that element's sites, in the structure's order.", "The formation energy is relative to fcc Ca, N₂ molecules and Cl₂ molecules.", "Our list of phases has no other structure of this formula, so none was compared.", "The gap in r²SCAN is typically 20 to 30% too narrow, by our tests."], "values": {"formation_energy_eV_per_atom": -2.198, "energy_above_hull_meV_per_atom": 20, "cohesive_energy_eV_per_atom": 4.33, "band_gap_eV": 2.98, "gap_is_direct": true, "least_direct_gap_eV": 2.98, "density_g_per_cm3": 2.55, "volume_Å3_per_atom": 22.36, "magnetic_order": "none", "dimensions_of_bonding": 3, "is_polar": false, "nearest_neighbours_Å": {"Ca–N": 2.43, "Ca–Cl": 2.68}, "neighbours": {"Ca1": "3 N (1 at 2.49 and 2 at 2.51 Å) and 3 Cl (1 at 2.87 and 2 at 2.94 Å) [CaN₃Cl₃ octahedron, angles 80 to 97°]", "Ca2": "1 N at 2.43 Å and 5 Cl (2 at 2.68, 2 at 2.73 and 1 at 2.95 Å) [CaNCl₅ octahedron, uneven bonds, angles 81 to 96°]", "Ca3": "2 N at 2.48 Å and 4 Cl (1 at 2.68, 1 at 2.76 and 2 at 2.95 Å) [CaN₂Cl₄ octahedron, angles 80 to 99°]", "N": "6 Ca at 2.43 to 2.51 Å", "Cl1": "4 Ca (2 at 2.73, 1 at 2.87 and 1 at 2.95 Å)", "Cl2": "3 Ca at 2.68 Å", "Cl3": "5 Ca (1 at 2.76, 2 at 2.94 and 2 at 2.95 Å)"}, "shortest_distances_of_other_pairs_Å": {"Ca–Ca": 3.26}, "lowest_mixture_of_other_formulas": [{"formula": "Ca2NCl", "space_group": "R-3m", "share_of_atoms": 0.571, "formation_energy_eV_per_atom": -1.828, "structure_is_from": "the Materials Project"}, {"formula": "CaCl2", "space_group": "Pbcn", "share_of_atoms": 0.429, "formation_energy_eV_per_atom": -2.74, "structure_is_from": "the Materials Project"}], "energy_above_that_mixture_meV_per_atom": 20}, "structure": {"cell": {"a": 7.759, "b": 3.774, "c": 10.71, "beta": 93.7}, "sites": [["Ca", "2e", 0.0866, 0.25, 0.3935], ["Ca", "2e", 0.1353, 0.25, 0.8535], ["Ca", "2e", 0.6659, 0.25, 0.3698], ["N", "2e", 0.1272, 0.25, 0.6261], ["Cl", "2e", 0.1164, 0.25, 0.1274], ["Cl", "2e", 0.6201, 0.25, 0.1197], ["Cl", "2e", 0.6252, 0.25, 0.6243]], "relaxed_in": "r²SCAN", "before_relaxation": {"source": "a calculated one from the Alexandria database", "space_group": "P2_1/m", "cell": {"a": 7.863, "b": 3.801, "c": 10.831, "beta": 93.64}, "sites": [["Ca", "2e", 0.0865, 0.25, 0.3939], ["Ca", "2e", 0.1336, 0.25, 0.8514], ["Ca", "2e", 0.6686, 0.25, 0.3711], ["N", "2e", 0.1261, 0.25, 0.6251], ["Cl", "2e", 0.1144, 0.25, 0.128], ["Cl", "2e", 0.624, 0.25, 0.1222], ["Cl", "2e", 0.625, 0.25, 0.6232]]}}, "notes_on_the_results": {"notes": ["Through its 3 N and 3 Cl, Ca1 shares edges with 10 Ca, and corners with 6 Ca (Ca–N/Cl–Ca 174 to 178°). Through its 1 N and 5 Cl, Ca2 shares edges with 8 Ca, and corners with 2 Ca (Ca–N/Cl–Ca 174 to 178°). Through its 2 N and 4 Cl, Ca3 shares edges with 10 Ca, and corners with 4 Ca (Ca–N/Cl–Ca 176 to 178°).", "The relaxed crystal is itself among the listed phases, one from Alexandria.", "No moments survive from a start with parallel spins.", "The band gap is direct, at Γ."]}, "run_times": {"relaxation_and_ground_state": ["The learned potential PET-MAD, first guess at the structure, which DFT may not use (14 atoms): 9 s on 4 vCPUs (AMD EPYC).", "r²SCAN single point, 2 runs (14 atoms): 27 s (30 k-points, spin-polarised) and 34 s (120 k-points) on 4 vCPUs (Intel Xeon).", "r²SCAN relaxation (14 atoms, 30 k-points, 4 steps): 7 s on 16 vCPUs (Intel Xeon).", "r²SCAN single point with band energies (14 atoms, 30 k-points, bands at 85 k-points): 19 s on 16 vCPUs (Intel Xeon).", "r²SCAN single point with band energies (14 atoms, 30 k-points, bands at 5 k-points): 6 s on 4 vCPUs (AMD EPYC).", "Together these used 12 vCPU-minutes."]}}